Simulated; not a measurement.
{"material": "β-AlGaO₃/β-Al₀.₇₅Ga₁.₂₅O₃ on β-AlGaO₃(−201)", "family": "junctions of β-Ga₂O₃'s alloys", "design": {"substrate": "beta-AlGaO3", "face": "-201", "first": "beta-AlGaO3", "second": "beta-Al0.75Ga1.25O3"}, "junction": "β-AlGaO₃/β-Al₀.₇₅Ga₁.₂₅O₃ on β-AlGaO₃(−201)", "structure": "β-gallia", "substrate": "β-AlGaO₃", "face": "(−201)", "method": {"program": "dft", "version": "0.2.0 for most permittivities and relaxations of superlattices", "settings": "PAW at 520 eV. Each layer is relaxed in r²SCAN as a strained bulk crystal. Its band edges are those of a dielectric-dependent hybrid, which is PBE0 with its share of exact exchange set once to the inverse of the layer's electronic permittivity in r²SCAN. r²SCAN adds the shifts from a finer k-mesh and from spin–orbit coupling. The potentials at the atoms of an r²SCAN superlattice line up the two layers, whose middles are held while the interfaces relax, and the barriers are the mean of its two interfaces'."}, "check_against_measurements": {"summary": "The barrier for electrons was compared with 10 measured junctions of β-(Al,Ga)₂O₃ on β-Ga₂O₃ (Bhuiyan et al., 2020, 2021 and 2023; Wakabayashi et al., 2018), each a valence offset from photoemission plus measured gaps, with up to 52% Al, which was rounded to eighths. Its mean error was 0.07 eV in a value and 0.12 eV in a change between two junctions, but nine of the ten come from one laboratory and are uncertain by 0.15 to 0.2 eV, and four are on (100), which isn't offered here since its calculated value depends by up to 0.2 eV on where the alloy's cell is cut. The barrier for holes, on which the type of alignment rests, failed its check, and the face's effect, alloys with In or more Al, other substrates and the gaps are unchecked.", "properties": {"barrier for electrons": {"bar": "met", "least_change_taken_as_resolved": "0.2 eV"}}, "failed": {"barrier for holes": "an error in a change of 0.133 eV, against a bar of 0.06 and 0.125 for predicting no change"}}, "warnings": "An alloy is one small ordered cell, the interfaces are undoped, and the atoms don't vibrate. Whether a layer could be grown, or would relax its strain, separate or take another structure, is untested.", "definitions": "The barrier for electrons is the second layer's conduction edge less the first's, and that for holes is the first's valence edge less the second's. Of the four methods, the last is the result, and the only one that the check against measurements speaks of. The substrate only sets the lattice in the plane. Strain is positive under tension, against a lattice that in an alloy is interpolated linearly between calculated ones.", "barriers_from_the_first_layer_into_the_second_eV": {"r²SCAN": {"electrons": -0.242, "holes": -0.006}, "HSE06": {"electrons": -0.23, "holes": -0.013}, "dielectric-dependent hybrid": {"electrons": -0.267, "holes": -0.076}, "that hybrid with spin–orbit coupling": {"electrons": -0.267, "holes": -0.075}}, "calculated_alignment": "between straddling and staggered, as one barrier is under 0.1 eV", "layers": [{"material": "β-AlGaO₃", "is_an_ordered_model_of_an_alloy": true, "strains_along_the_cell_vectors_in_the_plane_percent": [0.0, 0.0], "principal_strains_in_the_plane_percent": [0.0, 0.0], "strain_along_the_growth_percent": -0.14, "mean_bonds_A": {"Al–O": 1.932, "Ga–O in tetrahedra": 1.842}, "electronic_permittivity_r2scan": 3.34, "share_of_exact_exchange": 0.299, "orbitals_of_the_edges_r2scan": {"valence": {"O 2p": 0.981, "Ga 4p": 0.007}, "conduction": {"O 2s": 0.309, "O 2p": 0.058, "Al 3s": 0.198, "Ga 4s": 0.426, "Ga 4p": 0.007}}, "gap_eV": {"r²SCAN": 3.95, "HSE06": 5.083, "dielectric-dependent hybrid": 6.335, "that hybrid with spin–orbit coupling": 6.335}, "structure_before_relaxing_A": {"symbols": ["O", "O", "O", "O", "O", "O", "O", "O", "O", "O", "O", "O", "Al", "Al", "Al", "Al", "Ga", "Ga", "Ga", "Ga"], "cell": [[14.462054, 0.0, 0.0], [0.0, 2.974, 0.0], [3.370981, 0.0, 4.613706]], "positions": [[3.233438, 0.0, 1.001174], [10.464465, 1.487, 1.001174], [12.817431, 0.0, 1.015015], [5.586404, 1.487, 1.015015], [8.066489, 0.0, 1.222632], [15.297516, 1.487, 1.222632], [9.766546, 0.0, 3.391074], [2.535519, 1.487, 3.391074], [5.015604, 0.0, 3.598691], [12.246631, 1.487, 3.598691], [14.599597, 0.0, 3.612532], [7.36857, 1.487, 3.612532], [4.937324, 0.0, 0.027682], [12.168351, 1.487, 0.027682], [12.895711, 0.0, 4.586024], [5.664684, 1.487, 4.586024], [14.458297, 0.0, 1.776277], [7.22727, 1.487, 1.776277], [3.374738, 0.0, 2.837429], [10.605765, 1.487, 2.837429]]}, "structure_after_relaxing_A": {"symbols": ["O", "O", "O", "O", "O", "O", "O", "O", "O", "O", "O", "O", "Al", "Al", "Al", "Al", "Ga", "Ga", "Ga", "Ga"], "cell": [[14.462054, 0.0, 0.0], [0.0, 2.974, 0.0], [3.391193, 0.0, 4.607455]], "positions": [[3.250216, -0.0, 0.974133], [10.481243, 1.487, 0.974133], [12.80004, -0.0, 0.975283], [5.569013, 1.487, 0.975283], [8.118379, -0.0, 1.18213], [15.349406, 1.487, 1.18213], [9.734869, 0.0, 3.425325], [2.503841, 1.487, 3.425325], [5.053207, -0.0, 3.632172], [12.284234, 1.487, 3.632172], [14.603032, -0.0, 3.633322], [7.372004, 1.487, 3.633322], [4.919969, -0.0, 0.009762], [12.150996, 1.487, 0.009762], [12.933278, -0.0, 4.597693], [5.702251, 1.487, 4.597693], [14.450998, -0.0, 1.769082], [7.21997, 1.487, 1.769082], [3.40225, -0.0, 2.838372], [10.633277, 1.487, 2.838372]]}}, {"material": "β-Al₀.₇₅Ga₁.₂₅O₃", "is_an_ordered_model_of_an_alloy": true, "strains_along_the_cell_vectors_in_the_plane_percent": [-0.47, -0.57], "principal_strains_in_the_plane_percent": [-0.57, -0.47], "strain_along_the_growth_percent": 0.25, "mean_bonds_A": {"Al–O": 1.93, "Ga–O": 1.983, "Ga–O in tetrahedra": 1.84}, "electronic_permittivity_r2scan": 3.44, "share_of_exact_exchange": 0.29, "orbitals_of_the_edges_r2scan": {"valence": {"O 2p": 0.981, "Ga 4p": 0.008}, "conduction": {"O 2s": 0.309, "O 2p": 0.053, "Al 3s": 0.129, "Ga 4s": 0.495, "Ga 4p": 0.012}}, "gap_eV": {"r²SCAN": 3.702, "HSE06": 4.84, "dielectric-dependent hybrid": 5.992, "that hybrid with spin–orbit coupling": 5.993}, "structure_before_relaxing_A": {"symbols": ["O", "O", "O", "O", "O", "O", "O", "O", "O", "O", "O", "O", "Al", "Al", "Al", "Ga", "Ga", "Ga", "Ga", "Ga"], "cell": [[14.462054, 0.0, 0.0], [0.0, 2.974, 0.0], [3.39589, 0.0, 4.647462]], "positions": [[3.238843, 0.0, 1.008499], [10.469871, 1.487, 1.008499], [12.822911, 0.0, 1.022442], [5.591884, 1.487, 1.022442], [8.07309, 0.0, 1.231577], [15.304117, 1.487, 1.231577], [9.784854, 0.0, 3.415884], [2.553827, 1.487, 3.415884], [5.035033, 0.0, 3.62502], [12.26606, 1.487, 3.62502], [14.619101, 0.0, 3.638962], [7.388073, 1.487, 3.638962], [4.937474, 0.0, 0.027885], [12.168501, 1.487, 0.027885], [12.92047, 0.0, 4.619577], [5.689443, 1.487, 4.619577], [14.467887, 0.0, 1.789273], [7.23686, 1.487, 1.789273], [3.390057, 0.0, 2.858189], [10.621084, 1.487, 2.858189]]}, "structure_after_relaxing_A": {"symbols": ["O", "O", "O", "O", "O", "O", "O", "O", "O", "O", "O", "O", "Al", "Al", "Al", "Ga", "Ga", "Ga", "Ga", "Ga"], "cell": [[14.462054, 0.0, 0.0], [0.0, 2.974, 0.0], [3.386079, 0.0, 4.64476]], "positions": [[3.290603, 0.0, 0.996322], [10.473467, 1.487, 0.984176], [12.770953, 0.0, 0.987941], [5.604399, 1.487, 0.965773], [8.129666, 0.0, 1.187457], [15.290493, 1.487, 1.234874], [9.76027, 0.0, 3.443854], [2.475925, 1.487, 3.461654], [5.028527, 0.0, 3.595107], [12.292643, 1.487, 3.658814], [14.588573, 0.0, 3.67985], [7.431999, 1.487, 3.644461], [4.961147, 0.0, 0.00398], [12.13198, 1.487, 0.01695], [12.924922, 0.0, 4.643093], [5.684782, 1.487, 4.630871], [14.397477, 0.0, 1.821723], [7.240187, 1.487, 1.784839], [3.356871, 0.0, 2.856251], [10.646453, 1.487, 2.849613]]}}], "superlattice": {"thicknesses_A": {"β-Al₀.₇₅Ga₁.₂₅O₃": 13.9, "β-AlGaO₃": 13.8}, "atoms_held": [1, 4, 7, 10, 13, 16, 19, 22, 25, 28, 31, 34, 37, 40, 43, 46, 49, 52, 55, 58, 61, 64, 67, 70, 73, 76, 79, 82, 85, 88, 91, 94, 97, 100, 103, 106, 109, 112, 115, 118], "structure_before_relaxing_A": {"symbols": ["O", "O", "O", "O", "O", "O", "O", "O", "O", "O", "O", "O", "O", "O", "O", "O", "O", "O", "O", "O", "O", "O", "O", "O", "O", "O", "O", "O", "O", "O", "O", "O", "O", "O", "O", "O", "Al", "Al", "Al", "Al", "Al", "Al", "Al", "Al", "Al", "Ga", "Ga", "Ga", "Ga", "Ga", "Ga", "Ga", "Ga", "Ga", "Ga", "Ga", "Ga", "Ga", "Ga", "Ga", "O", "O", "O", "O", "O", "O", "O", "O", "O", "O", "O", "O", "O", "O", "O", "O", "O", "O", "O", "O", "O", "O", "O", "O", "O", "O", "O", "O", "O", "O", "O", "O", "O", "O", "O", "O", "Al", "Al", "Al", "Al", "Al", "Al", "Al", "Al", "Al", "Al", "Al", "Al", "Ga", "Ga", "Ga", "Ga", "Ga", "Ga", "Ga", "Ga", "Ga", "Ga", "Ga", "Ga"], "cell": [[14.462054, 0.0, 0.0], [0.0, 2.974, 0.0], [5.869762, 0.0, 27.756645]], "positions": [[3.290603, 0.0, 0.996322], [6.676682, 0.0, 5.641082], [10.062761, 0.0, 10.285842], [10.473467, 1.487, 0.984176], [13.859546, 1.487, 5.628936], [2.783571, 1.487, 10.273696], [12.770953, 0.0, 0.987941], [1.694978, 0.0, 5.632701], [5.081057, 0.0, 10.277461], [5.604399, 1.487, 0.965773], [8.990478, 1.487, 5.610533], [12.376557, 1.487, 10.255293], [8.129666, 0.0, 1.187457], [11.515745, 0.0, 5.832217], [14.901824, 0.0, 10.476977], [0.828439, 1.487, 1.234874], [4.214518, 1.487, 5.879634], [7.600597, 1.487, 10.524394], [9.76027, 0.0, 3.443854], [13.146349, 0.0, 8.088614], [16.532428, 0.0, 12.733374], [2.475925, 1.487, 3.461654], [5.862004, 1.487, 8.106414], [9.248083, 1.487, 12.751174], [5.028527, 0.0, 3.595107], [8.414606, 0.0, 8.239867], [11.800685, 0.0, 12.884627], [12.292643, 1.487, 3.658814], [15.678722, 1.487, 8.303574], [4.602747, 1.487, 12.948334], [14.588573, 0.0, 3.67985], [3.512598, 0.0, 8.32461], [6.898677, 0.0, 12.96937], [7.431999, 1.487, 3.644461], [10.818078, 1.487, 8.289221], [14.204157, 1.487, 12.933981], [4.961147, 0.0, 0.00398], [8.347226, 0.0, 4.64874], [11.733305, 0.0, 9.2935], [12.13198, 1.487, 0.01695], [1.056005, 1.487, 4.66171], [4.442084, 1.487, 9.30647], [12.924922, 0.0, 4.643093], [16.311001, 0.0, 9.287853], [5.235026, 0.0, 13.932613], [5.684782, 1.487, 4.630871], [9.070861, 1.487, 9.275631], [12.45694, 1.487, 13.920391], [14.397477, 0.0, 1.821723], [3.321502, 0.0, 6.466483], [6.707581, 0.0, 11.111243], [7.240187, 1.487, 1.784839], [10.626266, 1.487, 6.429599], [14.012345, 1.487, 11.074359], [3.356871, 0.0, 2.856251], [6.74295, 0.0, 7.501011], [10.129029, 0.0, 12.145771], [10.646453, 1.487, 2.849613], [14.032532, 1.487, 7.494373], [2.956557, 1.487, 12.139133], [13.408453, 0.0, 14.908413], [16.799646, 0.0, 19.515868], [5.728785, 0.0, 24.123323], [6.177426, 1.487, 14.908413], [9.568619, 1.487, 19.515868], [12.959812, 1.487, 24.123323], [8.496223, 0.0, 14.909563], [11.887416, 0.0, 19.517018], [15.278609, 0.0, 24.124473], [15.72725, 1.487, 14.909563], [4.656389, 1.487, 19.517018], [8.047582, 1.487, 24.124473], [3.814562, 0.0, 15.11641], [7.205755, 0.0, 19.723865], [10.596948, 0.0, 24.33132], [11.045589, 1.487, 15.11641], [14.436782, 1.487, 19.723865], [17.827975, 1.487, 24.33132], [5.431052, 0.0, 17.359605], [8.822245, 0.0, 21.96706], [12.213438, 0.0, 26.574515], [12.662078, 1.487, 17.359605], [16.053271, 1.487, 21.96706], [19.444464, 1.487, 26.574515], [15.211444, 0.0, 17.566452], [18.602637, 0.0, 22.173907], [7.531776, 0.0, 26.781362], [7.980417, 1.487, 17.566452], [11.37161, 1.487, 22.173907], [14.762803, 1.487, 26.781362], [10.299215, 0.0, 17.567602], [13.690408, 0.0, 22.175057], [17.081601, 0.0, 26.782512], [17.530241, 1.487, 17.567602], [6.45938, 1.487, 22.175057], [9.850573, 1.487, 26.782512], [15.078206, 0.0, 13.944042], [4.007345, 0.0, 18.551497], [7.398538, 0.0, 23.158952], [7.847179, 1.487, 13.944042], [11.238372, 1.487, 18.551497], [14.629565, 1.487, 23.158952], [8.629461, 0.0, 18.531973], [12.020654, 0.0, 23.139428], [15.411847, 0.0, 27.746883], [15.860488, 1.487, 18.531973], [19.251681, 1.487, 23.139428], [8.18082, 1.487, 27.746883], [10.147181, 0.0, 15.703362], [13.538374, 0.0, 20.310817], [16.929567, 0.0, 24.918272], [17.378207, 1.487, 15.703362], [6.307346, 1.487, 20.310817], [9.698539, 1.487, 24.918272], [13.560487, 0.0, 16.772652], [16.95168, 0.0, 21.380107], [5.880819, 0.0, 25.987562], [6.32946, 1.487, 16.772652], [9.720653, 1.487, 21.380107], [13.111846, 1.487, 25.987562]]}, "structure_after_relaxing_A": {"symbols": ["O", "O", "O", "O", "O", "O", "O", "O", "O", "O", "O", "O", "O", "O", "O", "O", "O", "O", "O", "O", "O", "O", "O", "O", "O", "O", "O", "O", "O", "O", "O", "O", "O", "O", "O", "O", "Al", "Al", "Al", "Al", "Al", "Al", "Al", "Al", "Al", "Ga", "Ga", "Ga", "Ga", "Ga", "Ga", "Ga", "Ga", "Ga", "Ga", "Ga", "Ga", "Ga", "Ga", "Ga", "O", "O", "O", "O", "O", "O", "O", "O", "O", "O", "O", "O", "O", "O", "O", "O", "O", "O", "O", "O", "O", "O", "O", "O", "O", "O", "O", "O", "O", "O", "O", "O", "O", "O", "O", "O", "Al", "Al", "Al", "Al", "Al", "Al", "Al", "Al", "Al", "Al", "Al", "Al", "Ga", "Ga", "Ga", "Ga", "Ga", "Ga", "Ga", "Ga", "Ga", "Ga", "Ga", "Ga"], "cell": [[14.462054, 0.0, 0.0], [0.0, 2.974, 0.0], [5.869762, 0.0, 27.756645]], "positions": [[3.240767, 0.0, 0.986229], [6.676682, 0.0, 5.641082], [10.062128, 0.0, 10.283119], [10.485046, 1.487, 0.983656], [13.859546, 1.487, 5.628936], [2.782584, 1.487, 10.270908], [12.800952, 0.0, 0.988997], [1.694978, 0.0, 5.632701], [5.078091, -0.0, 10.276539], [5.577422, 1.487, 0.982074], [8.990478, 1.487, 5.610533], [12.37392, 1.487, 10.251788], [8.121851, -0.0, 1.187186], [11.515745, 0.0, 5.832217], [14.902429, 0.0, 10.473978], [0.884758, 1.487, 1.208427], [4.214518, 1.487, 5.879634], [7.599017, 1.487, 10.520584], [9.75736, -0.0, 3.441146], [13.146349, 0.0, 8.088614], [16.535451, -0.0, 12.730377], [2.478223, 1.487, 3.46507], [5.862004, 1.487, 8.106414], [9.24968, 1.487, 12.742724], [5.023732, 0.0, 3.591639], [8.414606, 0.0, 8.239867], [11.809971, 0.0, 12.872738], [12.28902, 1.487, 3.662279], [15.678722, 1.487, 8.303574], [4.600354, 1.487, 12.943871], [14.593007, 0.0, 3.667487], [3.512598, 0.0, 8.32461], [6.896183, 0.0, 12.961962], [7.428636, 1.487, 3.643806], [10.818078, 1.487, 8.289221], [14.209087, 1.487, 12.921842], [4.923491, 0.0, 0.024948], [8.347226, 0.0, 4.64874], [11.731131, 0.0, 9.289385], [12.151393, 1.487, 0.02054], [1.056005, 1.487, 4.66171], [4.441149, 1.487, 9.303077], [12.924627, -0.0, 4.636264], [16.311001, 0.0, 9.287853], [5.233211, 0.0, 13.924242], [5.682118, 1.487, 4.628004], [9.070861, 1.487, 9.275631], [12.466037, 1.487, 13.911537], [14.444216, 0.0, 1.799351], [3.321502, 0.0, 6.466483], [6.70655, 0.0, 11.104191], [7.229299, 1.487, 1.783908], [10.626266, 1.487, 6.429599], [14.009923, 1.487, 11.064777], [3.351568, 0.0, 2.848478], [6.74295, 0.0, 7.501011], [10.134847, 0.0, 12.141967], [10.646052, 1.487, 2.850807], [14.032532, 1.487, 7.494373], [2.956256, 1.487, 12.13282], [13.459623, -0.0, 14.918648], [16.799646, 0.0, 19.515868], [5.729644, 0.0, 24.126004], [6.166228, 1.487, 14.908808], [9.568619, 1.487, 19.515868], [12.960894, 1.487, 24.125924], [8.466087, 0.0, 14.908375], [11.887416, 0.0, 19.517018], [15.281429, 0.0, 24.125546], [15.755388, 1.487, 14.892433], [4.656389, 1.487, 19.517018], [8.050159, 1.487, 24.128153], [3.823336, 0.0, 15.117559], [7.205755, 0.0, 19.723865], [10.596235, 0.0, 24.334411], [10.988668, 1.487, 15.14176], [14.436782, 1.487, 19.723865], [17.829083, 1.487, 24.334509], [5.434072, 0.0, 17.362439], [8.822245, 0.0, 21.96706], [12.211007, 0.0, 26.577323], [12.659381, 1.487, 17.355607], [16.053271, 1.487, 21.96706], [19.442171, 1.487, 26.582228], [15.215771, -0.0, 17.56984], [18.602637, 0.0, 22.173907], [7.52183, 0.0, 26.794115], [7.983769, 1.487, 17.5632], [11.37161, 1.487, 22.173907], [14.764929, 1.487, 26.785906], [10.294604, 0.0, 17.579539], [13.690408, 0.0, 22.175057], [17.083773, -0.0, 26.789581], [17.533138, 1.487, 17.568322], [6.45938, 1.487, 22.175057], [9.845408, 1.487, 26.794515], [15.116343, 0.0, 13.923042], [4.007345, 0.0, 18.551497], [7.40069, -0.0, 23.163032], [7.827375, 1.487, 13.940077], [11.238372, 1.487, 18.551497], [14.630461, 1.487, 23.162259], [8.629509, 0.0, 18.538905], [12.020654, 0.0, 23.139428], [15.413588, -0.0, 27.755127], [15.863245, 1.487, 18.534654], [19.251681, 1.487, 23.139428], [8.171863, 1.487, 27.756257], [10.099961, 0.0, 15.725424], [13.538374, 0.0, 20.310817], [16.930587, 0.0, 24.925084], [17.389631, 1.487, 15.704353], [6.307346, 1.487, 20.310817], [9.70084, 1.487, 24.928098], [13.565655, -0.0, 16.780706], [16.95168, 0.0, 21.380107], [5.875081, 0.0, 25.991715], [6.329981, 1.487, 16.771237], [9.720653, 1.487, 21.380107], [13.112285, 1.487, 25.993494]]}}, "run_times": ["r²SCAN relaxation of a strained layer in the DFT code (20 atoms): 27 s on 16 vCPUs (Intel Xeon).", "r²SCAN bands and permittivity of a strained layer in the DFT code (20 atoms): 112 s on 16 vCPUs (AMD EPYC).", "r²SCAN, HSE06, dielectric-dependent hybrid and spin–orbit levels of a strained layer in the DFT code (20 atoms): 102 s on 16 vCPUs (AMD EPYC).", "r²SCAN relaxation of a strained layer in the DFT code (20 atoms): 23 s on 16 vCPUs (AMD EPYC).", "r²SCAN bands and permittivity of a strained layer in the DFT code (20 atoms): 41 s on 16 vCPUs (AMD EPYC).", "r²SCAN, HSE06, dielectric-dependent hybrid and spin–orbit levels of a strained layer in the DFT code (20 atoms): 93 s on 16 vCPUs (Intel Xeon).", "r²SCAN relaxation of the superlattice (120 atoms): 51 s on 16 vCPUs (AMD EPYC)."]}